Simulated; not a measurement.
{"formula": "Pd14AuIn", "space_group": "Amm2", "property": "orbital make-up of the electronic states", "method": {"name": "r²SCAN, with Löwdin's projections of the states", "program": "our DFT code", "known_error": "In our tests on 61 crystals, our DFT code and VASP agreed within 0.05 eV on a centre and 1 point on a share nine times in ten, but another choice of orbitals often changes a share by 10 to 60% of itself, and typically moves a centre by 0.1 eV, or by 0.3 for an early metal's d and 0.7 for a metal's p."}, "notes": ["Our DFT code projects the states on free atoms' orbitals, made orthogonal by Löwdin's method, and our own script averages over energy, so counts and shares are approximate.", "A shell's centre is the mean energy of the middle 80% of its filled states, over all its element's atoms, and its marks are the means around their 10% and 90% points. Its count includes its share of the bonds, so a formally empty shell has one too.", "Energies are from the Fermi level, and states are counted down to −12 eV, or −17 for In 5s and In 5p. A shell may have gaps between its marks, so its centre is a mean and needn't be a level. Weight in a distant band can pull a mark far out, and the centre too.", "Densities of states are of both spins, and are converged to about 5%, except beside narrow peaks and in dips. Those at the Fermi level are averaged over about 0.1 eV, so beside a steep edge they take in its tail.", "The rest of the states lies in shells that aren't named, such as most elements' outer s, or in no orbital, as between the atoms. Most metals' empty p shells aren't projected on, so their neighbours' counts and shares take in part of that weight.", "These states are calculated without spin–orbit coupling, which would split Au 5d and In 5p."], "caution": "The crystal's structure or ground state is in some doubt; see the notes after the results.", "values": {"filled_shells": {"Pd 4d": {"electrons_per_atom": 9.3, "centre_eV": -2.44, "lower_mark_eV": -4.5, "upper_mark_eV": -0.5}, "Au 5d": {"electrons_per_atom": 9.7, "centre_eV": -4.39, "lower_mark_eV": -5.5, "upper_mark_eV": -1.6}, "In 5s": {"electrons_per_atom": 1.1, "centre_eV": -6.53, "lower_mark_eV": -8.2, "upper_mark_eV": -1.4}, "In 5p": {"electrons_per_atom": 2.0, "centre_eV": -3.94, "lower_mark_eV": -5.9, "upper_mark_eV": -1.3}}, "states_at_the_fermi_level_per_eV_per_atom": 1.14, "mean_states_per_eV_per_atom_in_ranges_from_the_fermi_level": {"−1.5 to 0 eV": 1.72, "−0.3 to 0 eV": 1.66, "0 to 0.3 eV": 0.9, "0 to 1.5 eV": 0.4}, "shares_at_the_fermi_level_percent": {"Pd 4d": 92, "Au 5d": 1, "In 5p": 1, "In 5s": 1, "the rest": 5}, "states_at_the_fermi_level_per_eV_per_atom_of_its_element": {"Pd 4d": 1.2, "Au 5d": 0.22, "In 5s": 0.1, "In 5p": 0.18}}, "structure": {"cell": {"a": 9.151, "b": 5.598, "c": 9.608}, "sites": [["Pd", "2a", 0, 0, 0.0003], ["Pd", "2a", 0, 0, 0.5], ["Pd", "4c", 0.2473, 0, 0.167], ["Pd", "4c", 0.2485, 0, 0.6674], ["Pd", "4d", 0, 0.25, 0.2499], ["Pd", "4e", 0.5, 0.2491, 0.0852], ["Pd", "8f", 0.2475, 0.2493, 0.918], ["Au", "2b", 0.5, 0, 0.335], ["In", "2b", 0.5, 0, 0.8351]], "relaxed_in": "r²SCAN", "starting_structure": "a calculated one from the Alexandria database"}, "ground_state": {"method": "r²SCAN", "program": "our DFT code", "energy_above_hull_meV_per_atom": 34, "magnetic_order": "ferromagnetic", "kind_of_order_is_decided_in_this_method": false}, "notes_on_the_results": {"notes": ["Within 1.5 eV of the Fermi level the density of states, per eV and atom and averaged over about 0.1 eV, is highest (2.07) at −0.30 eV. Within 1.5 eV of the Fermi level it is lowest (0.25) at +1.45 eV.", "The remaining notes are on the crystal's structure and ground state.", "The magnetic order is undecided, since the lowest states are too close to rank with confidence. DFT often gives a metal weak moments that the real one lacks, so this one's may not be real."]}, "run_times": {"this_property": ["Our DFT code, r²SCAN single point with density of states (16 atoms, 256 k-points, 1,372-point k-mesh for the density of states, spin-polarised): 13 min on 16 vCPUs (Intel Xeon)."]}}